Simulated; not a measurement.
{"formula": "MgHg2Se3", "space_group": "Imm2", "property": "point defect", "of": {"defect": "Hg on Se's site", "site": ["Se", "4d", 0, 0.1619, 0.2479]}, "method": {"name": "r²SCAN+rVV10 supercell at one k-point, searched from several starting structures in PBEsol, corrected for its size, and set against HSE06's band edges", "program": "VASP 6.6.1, with our DFT code for the band edges and the permittivity, and pydefect 0.10.1 for the correction"}, "notes": ["Charges from +2 to −4 were calculated, in a supercell of 48 atoms whose images lie 10.5 Å apart. There, at one mean-value k-point, away from Γ, VASP relaxed 25 defect structures with PBEsol, and then, with r²SCAN+rVV10, the best at each charge that the defect held. A relaxation stops, often at its first step in the second functional, once it is predicted to gain under 4 meV more in the first or 8 meV in the second, and that gain is counted. One that runs out of steps may have up to 50 meV left. The size correction (after Kumagai and Oba) uses a static permittivity of 14.3 to 16.9 by axis, from our DFT code's perturbation theory with r²SCAN. That functional gives this crystal a direct gap of only 0.53 eV, so the permittivity is a rough one, from a coarse k-mesh that avoids the points of high symmetry. Of two sites it is on the one that is lowest at a charge of −4, by 0.34 eV in PBEsol. Its other charges were started only there, and on another site its levels may differ.", "Only the nearest neighbours are listed, so longer bonds may be left out."], "caution": "Some of these results are doubtful; see the notes after them.", "values": {"host_band_gap_eV": 0.97, "stable_charges": [2, 1, 0], "transition_levels": [{"charges": "+2/+1", "above_valence_band_eV": 0.95, "below_conduction_band_eV": 0.02, "kind": "shallow donor"}, {"charges": "+1/0", "above_valence_band_eV": 0.96, "below_conduction_band_eV": 0.01, "kind": "shallow donor"}], "formation_energy_with_fermi_level_at_valence_band_top_eV": {"+2": -0.29, "+1": 0.66, "0": 1.62}, "formation_energy_with_fermi_level_in_mid_gap_eV": 0.68, "growth_for_these_energies": {"favours_the_defect": "most", "chemical_potentials_from_elements_at_0_K_eV": {"Hg": 0.0, "Se": -0.51}, "in_equilibrium_with": ["the phases into which the crystal would decompose, in its place", "elemental Hg", "solid HgSe from the Materials Project"]}, "opposite_growth": {"chemical_potentials_from_elements_at_0_K_eV": {"Hg": -0.44, "Se": -0.07}, "in_equilibrium_with": ["the phases into which the crystal would decompose, in its place", "solid HgSe from the Materials Project", "solid MgSe from the Materials Project", "solid MgSe₂ from the Materials Project"], "adds_to_formation_energy_eV": 0.88}}, "structure": {"cell": {"a": 4.314, "b": 12.865, "c": 6.041}, "sites": [["Mg", "2a", 0, 0, 0], ["Hg", "4d", 0, 0.3343, 0.0058], ["Se", "2b", 0, 0.5, 0.2712], ["Se", "4d", 0, 0.1619, 0.2479]], "relaxed_in": "r²SCAN+rVV10", "starting_structure": "a calculated one from the Alexandria database"}, "ground_state": {"method": "r²SCAN+rVV10", "program": "our DFT code", "energy_above_hull_meV_per_atom": 36, "magnetic_order": "none"}, "notes_on_the_results": {"notes": ["Aligned by the mean electrostatic potential, HSE06's valence-band top lies 0.26 eV below r²SCAN+rVV10's, and its conduction-band bottom 0.23 eV above r²SCAN+rVV10's, whose gap is 0.48 eV with the supercell's settings. These values leave out spin–orbit coupling, which narrows the ground state's gap by 0.08 eV. Unless it is said below, a deep level stays put while those edges move, so its depth changes by that edge's shift.", "The level (+2/+1) is shallow: no deeper state of its electron was found by a search that began in PBEsol, and a hydrogen-like model with a calculated band mass of 0.091 free-electron masses binds it by roughly 0.021 eV. The level (+1/0) is shallow: no deeper state of its electron was found by a search that began in PBEsol, and a hydrogen-like model with a calculated band mass of 0.091 free-electron masses binds it by under 0.01 eV.", "At a charge of +2, it has 1 Mg at 3.14 Å and 3 Hg at 3.16 Å, where Se had 1 Mg at 2.57 Å and 3 Hg at 2.66 Å.", "At a charge of 0 it or the atoms near it can rearrange, but the best such structure that was found misses being stable by 0.05 eV where it comes nearest: it has 3 Hg at 2.87 to 2.94 Å and 1 Mg at 3.10 Å, where Se had 1 Mg at 2.57 Å and 3 Hg at 2.66 Å, and lies 1.0 Å off the site, and one Hg atom has moved 1.4 Å off its site.", "These energies put the crystal 36 meV per atom above its competing phases of other formulas, so it is taken as level with them, which narrows the chemical potentials' range or fixes them.", "With the Fermi level at the valence-band top, the formation energy is 3.50 eV at a charge of −1, 4.74 eV at −2, 7.08 eV at −3 and 9.08 eV at −4. By these runs those charges are never stable, and in a larger cell the defect may not keep them.", "With the Fermi level less than 0.14 eV above the valence-band top its energy is below zero, so it would form until it had pushed the Fermi level back.", "The remaining notes are on the crystal's structure and ground state.", "In r²SCAN+rVV10, a gap as narrow as this crystal's is often half the real one, or less."], "on_the_method": {"known_error": "This sort of defect wasn't checked systematically, but donors' levels deeper than 0.1 eV were 0.4 eV from measured ones on average, and anion vacancies' 0.6 eV; formation energies were 0.5 eV off for Schottky and Frenkel pairs, nearly all in halides, and a like calculation of neutral oxygen vacancies was 0.8 eV off."}}, "run_times": {"this_property": ["Our DFT code, r²SCAN single point, 2 runs (6 atoms): 7 s (72 k-points) and 12 s (240 k-points) on 4 vCPUs (Intel Xeon 6975P-C).", "Our DFT code, r²SCAN single point with band energies, 2 runs (6 atoms, 135 k-points): 13 s (bands at 4 k-points) and 34 s (bands at 136 k-points) on 4 vCPUs.", "Our DFT code, HSE06 single point (6 atoms, 135 k-points): 59 s on 16 vCPUs (AMD EPYC).", "Our DFT code, r²SCAN single point with band energies (6 atoms, 135 k-points, bands at 4 k-points): 7 s on 4 vCPUs (AMD EPYC).", "Our DFT code, r²SCAN DFPT permittivity and Born charges with their ground state (6 atoms, 48 k-points): 3.3 min on 4 vCPUs (Intel Xeon 6975P-C).", "Our DFT code, r²SCAN DFPT Γ-point phonons with their ground state (6 atoms, 48 k-points): 7.2 min on 4 vCPUs (AMD EPYC).", "pydefect, finite-size charge corrections, 30 runs: 2 to 3 s each on 4 vCPUs, summing to 67 s.", "Its runs, timed or not, include those on the perfect crystal, and any on an element, but not those behind its hull of competing phases."]}}